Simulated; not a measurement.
{"defect": "Au in place of Si", "passivant": "H", "place": "3.4 Å into the Si from interface 1, Si(001) under Si₄O₅N₂", "stack": "Si₄O₅N₂ on Si(001)", "series": ["H beside an impurity on one Si site of Si (at Si94) in a stack of Si₄O₅N₂ on Si(001), by the impurity"], "model": "The clean cell has 236 atoms and is 11.5 × 11.5 Å in the plane. It repeats 18 Å of Si and 11 Å of amorphous Si₄O₅N₂, with no vacuum. In the plane the Si has r²SCAN's lattice constant (a = 5.444 Å). The film is one small, fully bonded network of about 2.4 g/cm³, which stands in for the glass. The channel's atoms with one, two and three bonds to O or N number 4, 4 and 1 at interface 1, and 4, 5 and 3 at interface 2. The cell is one of 48 networks that were annealed by switching bonds under a model of springs, with six H atoms on chosen sorts of site. The learned potential PET-MAD relaxed the lowest, and r²SCAN chose among eight for a low energy, a clean gap, a small field in the channel and a usual density. The cell was aged until 47 anneals and pushes with PET-MAD proposed nothing that r²SCAN put 0.01 eV lower. r²SCAN then relaxed its atoms and its period. A real interface has many local structures, and this is only one.", "method": "Plane-wave PAW DFT in our DFT code, with waves that fade out about a cutoff of 510 eV and end at 561, the one k-point (¼, ¼, ¼) and 0.01 eV of Gaussian smearing. The meta-GGA r²SCAN and the screened hybrid HSE06 each relaxed all the atoms, at a fixed lattice. The learned potential PET-MAD, which knows no charge, relaxed 46 starts of the bare defect and 76 with the passivant, and proposed their forms. Rough neutral single points, and then the relaxed states' orbitals, suggested which charges could be stable with the Fermi level between about -0.3 and 1.4 eV on HSE06's scale below. No charge past ±4 was tried, nor past ±2 in a cell that differs from the clean one only by an O atom or an added H. r²SCAN relaxed the likeliest forms, and any that were built by rule, with the charge +3, +2, +1, 0, −1, −2 or −3 when bare and +2, +1, 0, −1 or −2 with the passivant. In each charge that the bare defect or the passivated one held, it also relaxed any new form among the lowest two that another learned potential found from those forms and 32 or more distortions. For the bare and the passivated defect that search had two rounds, whose starts and forms are counted together, repeats included. The second had more and other distortions, and handed up to twice as many forms to r²SCAN. HSE06 relaxed the lowest of them, and further starts. Each charge's lowest state was then solved again with a free spin and a search for lower electronic states. A charge counts only if it stays at the defect, and its periodic images are removed by this study's own solution of Komsa and Pasquarello's model for layered dielectrics. The single points are only of the charges that HSE06 holds. So small a cell can't show a shallow level. A layer's band edges are calculated apart, in the same functional on a k-mesh, and lined up by the potential at its inner atoms. They are the bulk material's, and lack a thin layer's confinement, though a monolayer's are those of the lone sheet. A crystal's have r²SCAN's shift from spin–orbit coupling, which nothing else has, and a glass's lie in the tails of its bands. No energy has vibrations or temperature.", "known_errors": "Against 10 measured activation energies of H₂'s reaction with dangling bonds and of the H's loss, with zero-point terms, HSE06 was 0.35 eV off on average (16% of their size). That missed our marks, but beat predicting no change between like cases. The others' mean misses were: HISS 0.36 eV (17%), r²SCAN 0.39 eV (18%). At the Si and Ge of a channel, its barriers counted from H₂ in the gas were on average 0.33 eV too low (21%), and its energies to free an H atom 0.48 eV too high (18%). Some of the measured barriers count from H₂ dissolved in the oxide, which could move that first error by 0.1 eV (6%) either way. Those are all in Si, SiGe, SiC or SiO₂, and no other material's, passivant's or step's energy was checked. r²SCAN's anharmonic X–H stretches were on average 2.6% from 12 measured ones, some of them on free surfaces. That failed our check, as it did no better between like cases than predicting no change. Against 10 measured levels of dangling bonds at Si and SiC under SiO₂, HSE06 was 0.58 eV off on average (28% of the gap). That failed our check, as it did no better between like cases than predicting no change. On Si its +1/0 levels were on average 0.31 eV too low (28%), and its 0/−1 levels 0.13 eV too high (12%). On SiC those of a C adatom over a second-layer C, which may not be the measured centre, were 2.01 eV too high (62%). Against 46 measured levels of main-group defects in bulk crystals, placed in the middle of such stacks' channels, HSE06 gave a value for 43, and was 0.13 eV off on average (7% of the gap). That missed our marks, but beat predicting no change between like cases. Against 24 measured levels of transition metals placed likewise, HSE06 was 0.18 eV off on average (13% of the gap). That passed our check. Against 9 measured levels in insulators, which are less surely assigned, HSE06 gave a value for 7, and was 0.54 eV off on average (8% of the insulator's calculated gap), mostly too low. That missed our marks, but beat predicting no change between like cases. Against 36 measured valence offsets at insulators, HSE06 was 0.73 eV off on average (36% of their size), mostly too low. That missed our marks, but beat predicting no change between like cases. HSE06's isotropic hyperfine couplings were a median of 22% from 9 measured ones. That missed our marks, but beat predicting no change between like cases. A 4×4 k-mesh moved r²SCAN's formation energies of seven defects by up to 0.03 eV (about 1%) in a stack on Si that is 12 Å wide, and a Si vacancy's by 0.18 eV (about 5%) in one of 11 Å. The search for forms had one round unless the method says two, and it can miss a lower one, above all in a glass. After one round, a harder search put some charge over 0.1 eV lower in r²SCAN in 18 of 70 random defects, by 0.55 eV on average (19% of those formation energies) and up to 1.3. After two, a third round did so in 8 of 50 others, by 0.47 eV on average (23% of those formation energies) and up to 1.0. A state with fewer than two unpaired electrons had our DFT code's light search for lower electronic states, and its standard one lowered none of 180 such states. In 139 defects, VASP's r²SCAN levels on the same structures differed by 0.02 eV on average (0.8% of the first layer's HSE06 gap). In 73 cases drawn at random, a wider search from another seed found a passivated form over 0.1 eV lower in r²SCAN for 21, by up to 3.44 eV (74% of its binding energy). In 69 cases, VASP's r²SCAN binding energy on the same structures differed by 0.03 eV on average (0.5%).", "notes": ["The lone interstitial: In HSE06's charge +1 it brings the new bonds Si75–H237 and Si84–H237. In HSE06's charge −1 it brings the new bond Si75–H237.", "At a level outside the gap of Si, one of the two charges would in time give its carrier to those bands. It stays at the defect here, since this thin cell's gap is wider or its own atoms hold it.", "The interstitial H that some binding energies count from isn't at the named place in every charge. In HSE06 its charge −1 lies 7.4 Å into the Si."], "conventions": "Edges, levels and orbitals count from each functional's own valence edge of Si, where that layer comes nearest to the bare defect, though a lone interstitial inside that layer counts from the edge at its own place. A built-in field makes that edge vary with depth, which moves any energy that changes the charge. A binding energy is what it takes to remove the passivant, and a reaction energy is negative where passivation gives energy off. An energy at an edge or at mid-gap has the Fermi level there in Si, and each defect in its lowest held charge. Atoms keep their numbers in the clean stack, added ones follow those, and z runs across the layers. Each near atom is at its periodic image nearest the defect, so a bond may cross the cell's edge. An IAO charge is an atom's charge in our DFT code's intrinsic atomic orbitals.", "band_edges_eV": {"HSE06": {"Si": {"valence": 0.0, "conduction": 1.13}, "amorphous Si₄O₅N₂": {"valence": -2.5, "conduction": 3.5}}, "HISS": {"Si": {"valence": 0.0, "conduction": 1.41}, "amorphous Si₄O₅N₂": {"valence": -2.83, "conduction": 4.03}}, "TASK": {"Si": {"valence": 0.0, "conduction": 1.0}, "amorphous Si₄O₅N₂": {"valence": -2.38, "conduction": 4.24}}, "r²SCAN": {"Si": {"valence": 0.0, "conduction": 0.76}, "amorphous Si₄O₅N₂": {"valence": -2.11, "conduction": 2.93}}, "G₀W₀ from HSE06, in the bulk crystal, on HSE06's scale, with no like correction to the defect's levels": {"known_error": "G₀W₀'s edges aren't shown to be better than the hybrids'. It has no vertex terms or vibrations, its gap of Si is 1.41 eV, or 26% over the 1.12 measured at room temperature, and a start from r²SCAN made seven crystals' gaps 6 to 15% narrower.", "Si": {"valence": -0.55, "conduction": 0.86}}}, "binding_energy_eV": {"against a free H atom": {"with both in charge +1": {"HSE06": 2.37, "HISS": 2.52, "r²SCAN": 2.36}, "with both in charge 0": {"HSE06": 2.46, "HISS": 2.59, "r²SCAN": 2.44}, "with both in charge −1": {"HSE06": 2.25, "HISS": 2.39, "r²SCAN": 2.25}, "with both in charge −2": {"HSE06": 2.29, "HISS": 2.34, "r²SCAN": 2.28}, "at the valence edge": {"HSE06": 2.37, "HISS": 2.52, "r²SCAN": 2.44}, "at mid-gap": {"HSE06": 2.41, "HISS": 2.58, "r²SCAN": 2.4}, "at the conduction edge": {"HSE06": 2.25, "HISS": 2.39, "r²SCAN": 2.25}}, "against interstitial H, as found at one place 5.5 Å into the Si": {"at the valence edge, where HSE06 gives that the charge +1": {"HSE06": 0.81, "r²SCAN": 1.01}, "at mid-gap, where HSE06 gives that the charge +1": {"HSE06": 1.42, "r²SCAN": 1.36}, "at the conduction edge, where HSE06 gives that the charge −1": {"HSE06": 1.23, "r²SCAN": 1.28}}}, "reaction_energy_at_mid-gap_eV": {"exchanging atoms with H₂ molecules": {"HSE06": -0.15, "HISS": -0.32, "r²SCAN": -0.07}}, "effect on the gap of Si": {"bare, it has a deep level in the gap; with the passivant, it has a deep level in the gap": ["HSE06", "HISS", "TASK", "r²SCAN"]}, "lowest_held_charges_as_the_Fermi_level_rises_through_that_gap": {"bare": {"HSE06": ["+1", "0", "−1"], "HISS": ["+1", "0", "−1"], "TASK": ["0", "−1"], "r²SCAN": ["0", "−1"]}, "passivated": {"HSE06": ["+1", "0", "−1"], "HISS": ["+1", "0", "−1"], "TASK": ["0", "−1"], "r²SCAN": ["0", "−1"]}}, "charge_transition_levels_eV": {"bare": {"+1/0": {"HSE06": 0.11, "HISS": 0.2, "TASK": -0.1, "r²SCAN": -0.02}, "0/−1": {"HSE06": 0.51, "HISS": 0.7, "TASK": 0.3, "r²SCAN": 0.34}, "−1/−2": {"HSE06": 1.26, "HISS": 1.47, "TASK": 1.15, "r²SCAN": 1.02}}, "passivated": {"+1/0": {"HSE06": 0.02, "HISS": 0.13, "TASK": -0.22, "r²SCAN": -0.09}, "0/−1": {"HSE06": 0.73, "HISS": 0.89, "TASK": 0.59, "r²SCAN": 0.53}, "−1/−2": {"HSE06": 1.22, "HISS": 1.53, "TASK": 1.09, "r²SCAN": 0.99}}}, "agreement_of_the_functionals": {"spread_of_the_binding_energy_at_mid-gap": "0.18 eV, or 7% of HSE06's binding energy", "all_give_the_reaction_with_the_elements_one_sign": true}, "bare_at_mid-gap_in_HSE06": [{"charge": "−1", "net_spin_moment_mu_B": 0, "atoms": [{"atom": "Au237", "bonds_angstrom": {"Si84": 2.4, "Si104": 2.4, "Si102": 2.414, "Si82": 2.425}, "bond_angles_degrees": [97.8, 101.7, 109.9, 110.8, 116.7, 119.6], "iao_charge": 0.64}], "new_bonds_angstrom": {"Si82–Au237": 2.43, "Si84–Au237": 2.4, "Si102–Au237": 2.41, "Si104–Au237": 2.4}, "largest_move_of_a_host_atom_angstrom": {"within 5 Å": 0.23, "beyond": 0.09}, "localised_orbitals": [{"eV": 0.29, "spin": "both", "filling": 1.0, "share_on_the_near_atoms": 0.64, "largest_shares": {"Au237": 0.14, "Si102": 0.1, "Si82": 0.09, "Si104": 0.06}}, {"eV": 0.43, "spin": "both", "filling": 1.0, "share_on_the_near_atoms": 0.7, "largest_shares": {"Au237": 0.15, "Si82": 0.09, "Si104": 0.09, "Si102": 0.08}}, {"eV": 1.35, "spin": "both", "filling": 0.0, "share_on_the_near_atoms": 0.71, "largest_shares": {"Au237": 0.18, "Si84": 0.12, "Si104": 0.09, "Si82": 0.06}}], "included_correction_for_periodic_images_eV": 0.08}], "passivated_in_HSE06": [{"charge": "+1", "net_spin_moment_mu_B": 1, "atoms": [{"atom": "Au237", "bonds_angstrom": {"H238": 1.894, "Si84": 2.429, "Si82": 2.455, "Si104": 2.469}, "bond_angles_degrees": [79.9, 104.4, 105.9, 115.7, 117.9, 129.0], "iao_charge": 0.57}, {"atom": "H238", "bonds_angstrom": {"Si102": 1.558, "Au237": 1.894}, "bond_angles_degrees": [113.8], "iao_charge": -0.15}], "new_bonds_angstrom": {"Si82–Au237": 2.46, "Si84–Au237": 2.43, "Si102–H238": 1.56, "Si104–Au237": 2.47, "Au237–H238": 1.89}, "largest_move_of_a_host_atom_angstrom": {"within 5 Å": 0.38, "beyond": 0.09}, "hirshfeld_spins": {"Si104": 0.2, "Au237": 0.19, "Si82": 0.13, "Si113": 0.04}, "hyperfine_couplings_MHz": [{"atom": "Si104", "isotope": "Si-29", "isotropic": -80.2, "principal_values": [-141.5, -50.7, -48.5]}, {"atom": "Si82", "isotope": "Si-29", "isotropic": -38.0, "principal_values": [-79.4, -18.0, -16.5]}, {"atom": "Au237", "isotope": "Au-197", "isotropic": -34.3, "principal_values": [-53.8, -45.7, -3.2]}, {"atom": "Si113", "isotope": "Si-29", "isotropic": -31.3, "principal_values": [-38.1, -28.5, -27.3]}], "localised_orbitals": [{"eV": 0.16, "spin": "down", "filling": 0.0, "share_on_the_near_atoms": 0.67, "largest_shares": {"Au237": 0.15, "Si82": 0.15, "Si104": 0.14, "Si74": 0.04}}, {"eV": 0.27, "spin": "up", "filling": 0.0, "share_on_the_near_atoms": 0.71, "largest_shares": {"Si84": 0.18, "Au237": 0.17, "Si82": 0.08, "Si104": 0.06}}, {"eV": 0.4, "spin": "down", "filling": 0.0, "share_on_the_near_atoms": 0.72, "largest_shares": {"Au237": 0.17, "Si84": 0.17, "Si104": 0.1, "Si82": 0.05}}], "included_correction_for_periodic_images_eV": 0.04}, {"charge": "0", "net_spin_moment_mu_B": 0, "atoms": [{"atom": "Au237", "bonds_angstrom": {"H238": 1.969, "Si82": 2.378, "Si104": 2.386, "Si84": 2.408}, "bond_angles_degrees": [80.7, 103.5, 108.0, 115.1, 117.4, 130.0], "iao_charge": 0.58}, {"atom": "H238", "bonds_angstrom": {"Si102": 1.526, "Au237": 1.969}, "bond_angles_degrees": [124.2], "iao_charge": -0.14}], "new_bonds_angstrom": {"Si82–Au237": 2.38, "Si84–Au237": 2.41, "Si102–H238": 1.53, "Si104–Au237": 2.39, "Au237–H238": 1.97}, "largest_move_of_a_host_atom_angstrom": {"within 5 Å": 0.34, "beyond": 0.13}, "localised_orbitals": [{"eV": 0.84, "spin": "both", "filling": 0.0, "share_on_the_near_atoms": 0.67, "largest_shares": {"Si84": 0.19, "Au237": 0.18, "Si104": 0.07, "Si82": 0.06}}], "included_correction_for_periodic_images_eV": 0.0, "near_atoms_angstrom": {"Au237": [-0.01, 0.49, -0.85], "H238": [0.01, -0.49, 0.85], "Si102": [0.13, -2.01, 0.97], "Si104": [0.37, 2.31, 0.64], "Si82": [-1.82, 0.08, -2.33], "Si84": [2.03, 0.37, -2.12], "Si112": [-1.72, 2.41, 1.8], "Si95": [0.1, -3.52, -0.87], "O207": [1.83, 0.84, 3.03], "Si110": [-1.97, -2.54, 1.85], "Si91": [-3.68, 0.09, -0.83], "Si113": [2.09, 2.26, 2.18], "Si111": [2.25, -2.56, 1.84], "O224": [-2.23, -1.5, 3.1], "Si97": [0.13, 4.16, -0.75], "O223": [-0.13, -0.63, 4.35], "Si160": [0.89, 0.64, 4.36], "Si76": [-1.85, 2.08, -3.56], "Si77": [1.98, 2.2, -3.57]}}, {"charge": "−1", "net_spin_moment_mu_B": 1, "atoms": [{"atom": "Au237", "bonds_angstrom": {"H238": 1.944, "Si82": 2.364, "Si104": 2.383, "Si84": 2.388}, "bond_angles_degrees": [79.6, 108.6, 109.9, 116.1, 116.3, 124.3], "iao_charge": 0.55}, {"atom": "H238", "bonds_angstrom": {"Si102": 1.527, "Au237": 1.944}, "bond_angles_degrees": [122.2], "iao_charge": -0.13}], "new_bonds_angstrom": {"Si82–Au237": 2.36, "Si84–Au237": 2.39, "Si102–H238": 1.53, "Si104–Au237": 2.38, "Au237–H238": 1.94}, "largest_move_of_a_host_atom_angstrom": {"within 5 Å": 0.31, "beyond": 0.11}, "hirshfeld_spins": {"Au237": 0.23, "Si84": 0.2, "Si82": 0.09, "Si91": 0.06}, "hyperfine_couplings_MHz": [{"atom": "Si84", "isotope": "Si-29", "isotropic": -195.1, "principal_values": [-253.0, -166.8, -165.5]}, {"atom": "Si82", "isotope": "Si-29", "isotropic": -53.5, "principal_values": [-72.9, -44.1, -43.5]}, {"atom": "Si88", "isotope": "Si-29", "isotropic": -54.1, "principal_values": [-59.1, -54.1, -49.0]}, {"atom": "Si91", "isotope": "Si-29", "isotropic": -50.9, "principal_values": [-59.0, -48.0, -45.9]}], "localised_orbitals": [{"eV": 0.34, "spin": "up", "filling": 1.0, "share_on_the_near_atoms": 0.64, "largest_shares": {"Si104": 0.17, "Au237": 0.15, "Si82": 0.11, "Si74": 0.04}}, {"eV": 0.43, "spin": "down", "filling": 1.0, "share_on_the_near_atoms": 0.66, "largest_shares": {"Si104": 0.18, "Au237": 0.15, "Si82": 0.12, "Si74": 0.04}}, {"eV": 0.64, "spin": "up", "filling": 1.0, "share_on_the_near_atoms": 0.66, "largest_shares": {"Si84": 0.18, "Au237": 0.18, "Si82": 0.08, "Si91": 0.05}}, {"eV": 1.42, "spin": "down", "filling": 0.0, "share_on_the_near_atoms": 0.64, "largest_shares": {"Si84": 0.18, "Au237": 0.17, "Si82": 0.08, "Si91": 0.05}}], "included_correction_for_periodic_images_eV": 0.07}, {"charge": "−2", "net_spin_moment_mu_B": 0, "atoms": [{"atom": "Au237", "bonds_angstrom": {"H238": 1.61, "Si84": 2.387, "Si102": 2.407, "Si104": 2.407, "Si82": 2.422}, "iao_charge": 0.79}, {"atom": "H238", "bonds_angstrom": {"Au237": 1.61}, "iao_charge": -0.17}], "new_bonds_angstrom": {"Si82–Au237": 2.42, "Si84–Au237": 2.39, "Si102–Au237": 2.41, "Si104–Au237": 2.41, "Au237–H238": 1.61}, "largest_move_of_a_host_atom_angstrom": {"within 5 Å": 0.24, "beyond": 0.1}, "localised_orbitals": [{"eV": 0.84, "spin": "both", "filling": 1.0, "share_on_the_near_atoms": 0.66, "largest_shares": {"Si82": 0.19, "Au237": 0.15, "Si104": 0.05, "Si102": 0.05}}, {"eV": 0.92, "spin": "both", "filling": 1.0, "share_on_the_near_atoms": 0.72, "largest_shares": {"Au237": 0.16, "Si104": 0.16, "Si102": 0.14, "Si105": 0.06}}], "included_correction_for_periodic_images_eV": 0.27}], "hydrogen's_vibrations_in_r²SCAN": {"charge": "0", "harmonic_modes_of_its_H_with_all_other_atoms_held_per_cm": [496, 791, 1828], "their_zero_point_energy_eV": {"H": 0.193, "D": 0.137}}, "higher_forms_with_the_passivant": {"charge +1": {"r²SCAN": [{"eV_higher": 0.2, "net_spin_moment_mu_B": 1, "new_bonds_angstrom": {"Si82–Au237": 2.39, "Si84–Au237": 2.51, "Si102–Au237": 2.52, "Si104–H238": 1.63, "Au237–H238": 1.77}}, {"eV_higher": 0.26, "net_spin_moment_mu_B": 1, "new_bonds_angstrom": {"Si82–Au237": 2.43, "Si84–Au237": 2.44, "Si102–Au237": 2.43, "Si104–Au237": 2.47, "Si109–H119": 1.55, "Si110–H238": 1.64, "Si112–H238": 1.71}, "broken_bonds_angstrom": {"Si109–Si110": 4.66, "Si112–H119": 2.0}}, {"eV_higher": 0.3, "net_spin_moment_mu_B": 1, "new_bonds_angstrom": {"Si82–Au237": 2.49, "Si84–Au237": 2.4, "Si102–Au237": 2.51, "Si104–H238": 1.64, "Au237–H238": 1.78}}]}, "charge 0": {"r²SCAN": [{"eV_higher": 0.27, "net_spin_moment_mu_B": 0, "new_bonds_angstrom": {"Si82–Au237": 2.39, "Si84–Au237": 2.46, "Si102–Au237": 2.45, "Si104–H238": 1.65, "Au237–H238": 1.76}}, {"eV_higher": 0.3, "net_spin_moment_mu_B": 0, "new_bonds_angstrom": {"Si82–Au237": 2.36, "Si84–Au237": 2.43, "Si102–Au237": 2.38, "Si104–H238": 1.5, "Au237–H238": 1.91}}]}, "charge −1": {"HSE06": [{"eV_higher": 0.18, "net_spin_moment_mu_B": 1, "new_bonds_angstrom": {"Si82–Au237": 2.43, "Si84–Au237": 2.4, "Si102–Au237": 2.43, "Si104–Au237": 2.49, "Au237–H238": 1.62}}], "r²SCAN": [{"eV_higher": 0.17, "net_spin_moment_mu_B": 1, "new_bonds_angstrom": {"Si82–Au237": 2.43, "Si84–Au237": 2.4, "Si102–Au237": 2.44, "Si104–Au237": 2.48, "Au237–H238": 1.62}}]}, "charge −2": {"HSE06": [{"eV_higher": 0.15, "net_spin_moment_mu_B": 0, "new_bonds_angstrom": {"Si82–Au237": 2.36, "Si84–Au237": 2.35, "Si102–Au237": 2.36, "Si104–H119": 1.52, "Si112–H238": 1.48}, "broken_bonds_angstrom": {"Si112–H119": 2.84}}], "r²SCAN": [{"eV_higher": 0.09, "net_spin_moment_mu_B": 0, "new_bonds_angstrom": {"Si82–Au237": 2.4, "Si84–Au237": 2.41, "Si102–Au237": 2.41, "Si104–Au237": 2.41, "Au237–H238": 1.61}}]}}, "run_times": ["r²SCAN relaxation in our DFT code, 33 runs (236 to 237 atoms): 60 to 641 s each on 16 vCPUs (AMD EPYC, AMD EPYC 9755, AMD EPYC 9R45, Intel Xeon, Intel Xeon 6975P-C).", "search of the defect's forms with the learned potential PET-MAD, 6 runs (236 to 237 atoms): 146 to 458 s each on 16 vCPUs (AMD EPYC, Intel Xeon).", "r²SCAN single point with a search for lower states in our DFT code, 4 runs (236 to 237 atoms): 93 to 255 s each on 16 vCPUs (AMD EPYC, Intel Xeon).", "r²SCAN rough single points on the proposed forms in our DFT code, 16 runs (236 to 237 atoms): 22 to 205 s each on 16 vCPUs (AMD EPYC, AMD EPYC 9755, Intel Xeon, Intel Xeon 6975P-C, Intel Xeon Platinum 8259CL).", "r²SCAN relaxation in our DFT code, 85 runs (236 to 237 atoms): 10 to 34 s each on one H100.", "relaxations with a learned potential, and not DFT, 23 runs (236 to 237 atoms): 4 to 14 s each on one shared H100.", "r²SCAN single point with a search for lower states in our DFT code, 9 runs (236 to 237 atoms): 12 to 21 s each on one H100.", "HSE06 relaxation in our DFT code, 4 runs (236 to 237 atoms): 244 to 1,183 s each on 16 vCPUs (AMD EPYC, Intel Xeon).", "HSE06 single point with a search for lower states in our DFT code (236 atoms): 29 s on one H200.", "HSE06 relaxation in our DFT code, 13 runs (236 to 237 atoms): 14 to 32 s each on one H100.", "HSE06 single point with a search for lower states in our DFT code, 8 runs (236 to 237 atoms): 30 to 42 s each on one H100.", "HISS single point with a search for lower states in our DFT code, 8 runs (236 to 237 atoms): 49 to 63 s each on one H100.", "HISS single point with a search for lower states in our DFT code (236 atoms): 48 s on one H200.", "TASK single point with a search for lower states in our DFT code, 8 runs (236 to 237 atoms): 13 to 20 s each on one H100.", "TASK single point with a search for lower states in our DFT code (236 atoms): 90 s on 16 vCPUs (AMD EPYC).", "r²SCAN displacements of hydrogen in our DFT code (237 atoms): 203 s on 16 vCPUs (AMD EPYC 9755).", "HSE06 single point with a search for lower states in our DFT code, 3 runs (237 atoms): 713 to 1,080 s each on 32 vCPUs (Intel Xeon)."]}